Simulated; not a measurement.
{"formula": "SrCuSn2Se4", "space_group": "Cmcm", "property": "Bader charges", "method": {"name": "r²SCAN+rVV10, with Bader's analysis of the density", "program": "our DFT code", "known_error": "In our tests on over 100 crystals, our DFT code's and VASP's mean charges of an element differed by 0.01 e in the median, and by about 0.3 e at most, in perchlorates, where our DFT code's match a calculation with all the electrons."}, "notes": ["Sites are numbered by element in the order of the structure's list, and are given only where an element's atoms differ by 0.05 e or more.", "A Bader charge is not an oxidation state: in a salt it's usually smaller, and in an alloy it also counts how the atoms share the space.", "Our own script averages the atoms' charges, and gives any maximum of the density on a bond between two like atoms of a non-metal or metalloid to those atoms.", "Electrons between the atoms, as in an electride, count as an atom's unless the density has a maximum there.", "The values leave out spin–orbit coupling."], "values": {"mean_charges_e": {"Sr": 1.52, "Cu": 0.37, "Sn": 1.04, "Se": -0.99}, "charges_of_unlike_sites_e": {"Se1": -0.95, "Se2": -0.99, "Se3": -1.01}, "mean_basin_volumes_Å3": {"Sr": 20.0, "Cu": 14.2, "Sn": 21.2, "Se": 31.1}}, "structure": {"cell": {"a": 4.157, "b": 13.465, "c": 14.368}, "sites": [["Sr", "4c", 0, 0.1081, 0.25], ["Cu", "4c", 0, 0.8433, 0.25], ["Sn", "8f", 0, 0.3663, 0.0573], ["Se", "4a", 0, 0, 0], ["Se", "4c", 0, 0.4349, 0.25], ["Se", "8f", 0, 0.2759, 0.6218]], "relaxed_in": "r²SCAN+rVV10", "starting_structure": "a calculated one from the Alexandria database"}, "ground_state": {"method": "r²SCAN+rVV10", "program": "our DFT code", "energy_above_hull_meV_per_atom": 70, "magnetic_order": "none"}, "run_times": {"this_property": ["Our DFT code, r²SCAN+rVV10 single point with Bader charges (16 atoms, 240 k-points): 39 s on 16 vCPUs (Intel Xeon)."]}}